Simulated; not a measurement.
{"formula": "C2H4O2", "space_group": "Pna2_1", "property": "band gap", "method": {"name": "HSE06, without phonons or spin–orbit coupling, but for the values that name the coupling", "program": "dft", "known_error": "In our tests on crystals of molecules or rare-gas atoms, HSE06's gap was 2 to 4.6 eV narrower than our G₀W₀'s and 3.8 narrower than one measured band gap, though 0.3 above one edge of absorption."}, "values": {"band_gap_eV": 7.08, "gap_type": "direct", "valence_top_at": "Γ", "conduction_bottom_at": "Γ", "least_direct_gap_eV": 7.08, "band_gap_with_spin_orbit_eV": 7.08}, "structure": {"cell": {"a": 13.144, "b": 3.784, "c": 5.61}, "sites": [["C", "4a", 0.0899, 0.1118, 0], ["C", "4a", 0.164, 0.1929, 0.1932], ["H", "4a", 0.0279, -0.0458, 0.0742], ["H", "4a", 0.0562, 0.3556, 0.9333], ["H", "4a", 0.1271, -0.0332, 0.8574], ["H", "4a", 0.1809, 0.4456, 0.4869], ["O", "4a", 0.1263, 0.3891, 0.3654], ["O", "4a", 0.2475, 0.5874, 0.6992]], "relaxed_in": "r²SCAN+rVV10", "starting_structure": "a measured one from the Crystallography Open Database"}, "ground_state": {"method": "r²SCAN+rVV10", "program": "dft", "energy_above_hull_meV_per_atom": 109, "band_gap_eV": 5.7, "magnetic_order": "none"}, "notes_on_the_results": {"notes": ["Spin–orbit coupling doesn't change the gap in r²SCAN on this structure, and so is taken not to change HSE06's.", "The remaining notes are on the crystal's structure and ground state.", "Its volume ends 6% smaller than in the measured structure from which it began. The calculation leaves out thermal and zero-point expansion."]}, "run_times": {"this_property": ["HSE06 single point with band energies (32 atoms, 30 k-points, bands at 7 k-points): 21 s on 16 vCPUs (AMD EPYC).", "r²SCAN single point (32 atoms, 32 k-points): 13 s on 4 vCPUs (AMD EPYC).", "r²SCAN single point (32 atoms, 140 k-points): 9 s on 16 vCPUs (AMD EPYC).", "r²SCAN single point with band energies (32 atoms, 32 k-points, bands at 80 k-points): 14 s on 16 vCPUs (AMD EPYC).", "r²SCAN single point with band energies (32 atoms, 32 k-points, bands at 14 k-points): 17 s on 4 vCPUs (AMD EPYC).", "r²SCAN+SOC single point with band energies (32 atoms, 32 k-points, with a search for the band edges over many further k-points): 39 s on 16 vCPUs (AMD EPYC).", "Together these used 24 vCPU-minutes.", "Of these, the runs added for a study of the band edges with spin–orbit coupling (methods run: r²SCAN, r²SCAN+SOC) used 19 vCPU-minutes.", "A calculation may also rest on runs that weren't added for it."]}}